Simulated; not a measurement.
{"material": "NiZn on H-terminated diamond(110)", "family": "contacts to diamond", "design": {"semiconductor": "diamond", "face": "(110)", "contact": "NiZn", "termination": "H"}, "name": "NiZn on H-terminated diamond(110)", "semiconductor": "diamond", "semiconductor_face": "(110)", "contact": "NiZn", "contact_structure": "relaxed from COD 1538139", "contact_space_group": "P4/mmm", "spin": "none, so any magnetic order is left out", "terminating_element": "H", "segregated_element": null, "method": "Periodic cells of alternating semiconductor and contact, each with two interfaces and its own orientation of the contact, which takes the strain. The learned potential PET-MAD chose each cell's endings and arrangement. Our DFT code then relaxed all but the semiconductor's middle in r²SCAN (PAW, 480 eV). A barrier joins r²SCAN's Fermi level to the bulk's HSE06 band edges through the electrostatic potential in that middle, with spin–orbit coupling in the valence edge. It and the interface energy are means of the cell's two interfaces. The interface energy is against the bulk semiconductor and the strained contact, whose strain energy is the learned potential's, at the chemical potentials given, which are in the middle of any range that is left free, and against the pure element for any added atoms. That with no reservoir has each cell at the potentials that favour it least, of those that the two crystals allow. A relaxation has settled once its forces are under 0.12 eV/Å and the next step promises under 0.03 eV, or once they are under 0.35 eV/Å and two steps have gained under 0.03 eV.", "check_against_measurements": {"summary": "This method failed its comparison with measurements on such contacts. Against published hole barriers of 38 contacts on bare or terminated diamond, it was 0.62 eV off (root mean square), and 0.31 eV too high on average. The difference between two contacts or terminations was 0.66 eV off, which ties with the 0.67 eV of predicting none. Compounds and interface energies are unchecked. That comparison came before terminated faces were made to keep their order, and a rerun of most of those cases was no better. The calculated gap is 5.30 eV, against a measured 5.47 (as quoted by Baumann and Nemanich, Journal of Applied Physics 83, 2072, 1998). So these values are this method's, and aren't known to be a real contact's.", "properties": {}}, "notes": ["every interface is clean and at 0 K; the search lets the outer 3 to 4 Å of each crystal mix, which for a reactive metal can take up most or all of the contact, as that may be only 11 Å thick", "the search is short and can miss the lowest arrangement, and the barriers have no image lowering or band bending", "the k-mesh is shifted to leave out the zone's centre, so states at a band's very edge aren't sampled; a negative barrier means that the Fermi level lies in the band, and its size is rough", "VASP supplied the band edges' small steps from the k-mesh to the true extrema, and the spin–orbit shift", "each face has one terminating atom for each of its outer atoms, and the search favoured arrangements that keep that layer on it under the contact"], "caution": "Some of these results are doubtful; see the notes after them.", "electron_barrier_eV": 4.86, "hole_barrier_eV": 0.43, "hse06_band_gap_eV": 5.3, "interface_energy_J_per_m2": 0.29, "interface_energy_with_no_reservoir_J_per_m2": 0.55, "values_are": "means over the cells", "cells_without_a_result": 0, "barrier_standard_error_eV": 0.07, "barrier_standard_error_is": "from the 0.14 eV by which such a contact's cells usually scatter", "chemical_potentials_against_the_elements_eV": {"C": 0.0, "Ni": -0.25, "Zn": -0.25}, "cells": [{"contact_face": "(001)", "contact_strains_percent": [4.7, -1.3], "area_angstrom2": 44.8, "formula": "C160H20Ni24Zn30", "electron_barrier_eV": 4.83, "hole_barrier_eV": 0.46, "interface_energy_J_per_m2": 0.29, "k_mesh": [4, 4, 1], "largest_force_eV_per_angstrom": 0.172, "relaxation_settled": true, "thickest_mixed_layer_angstrom": 0.0, "contact_atoms": 54, "contact_atoms_over_3.6_angstrom_from_the_semiconductors": 54, "structure_from_the_learned_potential": {"lattice_angstrom": [[-5.035, 3.561, 0.0], [-2.518, -7.121, 0.0], [2.794, 1.003, 38.856]], "species": ["Zn", "Zn", "Zn", "Zn", "Zn", "Zn", "Ni", "Ni", "Ni", "Ni", "Ni", "Ni", "Zn", "Zn", "Zn", "Zn", "Zn", "Zn", "H", "H", "H", "H", "H", "H", "H", "H", "H", "H", "C", "C", "C", "C", "C", "C", "C", "C", "C", "C", "C", "C", "C", "C", "C", "C", "C", "C", "C", "C", "C", "C", "C", "C", "C", "C", "C", "C", "C", "C", "C", "C", "C", "C", "C", "C", "C", "C", "C", "C", "C", "C", "C", "C", "C", "C", "C", "C", "C", "C", "C", "C", "C", "C", "C", "C", "C", "C", "C", "C", "C", "C", "C", "C", "C", "C", "C", "C", "C", "C", "C", "C", "C", "C", "C", "C", "C", "C", "C", "C", "C", "C", "C", "C", "C", "C", "C", "C", "C", "C", "C", "C", "C", "C", "C", "C", "C", "C", "C", "C", "C", "C", "C", "C", "C", "C", "C", "C", "C", "C", "C", "C", "C", "C", "C", "C", "C", "C", "C", "C", "C", "C", "C", "C", "C", "C", "C", "C", "C", "C", "C", "C", "C", "C", "C", "C", "C", "C", "C", "C", "C", "C", "C", "C", "C", "C", "C", "C", "C", "C", "C", "C", "C", "C", "C", "C", "C", "C", "C", "C", "H", "H", "H", "H", "H", "H", "H", "H", "H", "H", "Zn", "Zn", "Zn", "Zn", "Zn", "Zn", "Ni", "Ni", "Ni", "Ni", "Ni", "Ni", "Zn", "Zn", "Zn", "Zn", "Zn", "Zn", "Ni", "Ni", "Ni", "Ni", "Ni", "Ni", "Zn", "Zn", "Zn", "Zn", "Zn", "Zn", "Ni", "Ni", "Ni", "Ni", "Ni", "Ni"], "cartesian_positions_angstrom": [[-3.099, 1.918, -16.317], [-4.358, -1.642, -16.315], [-5.616, 0.732, -16.315], [-6.875, -2.828, -16.315], [-3.099, -4.016, -16.315], [-1.839, -0.454, -16.315], [-6.247, -1.049, -14.736], [-4.985, 2.511, -14.735], [-3.725, 0.135, -14.735], [-4.986, -3.426, -14.734], [-2.469, -2.236, -14.734], [-3.728, -5.796, -14.733], [-6.876, -2.829, -13.26], [-5.614, 0.732, -13.26], [-4.361, -1.644, -13.259], [-3.097, 1.915, -13.257], [-3.099, -4.014, -13.251], [-1.835, -0.457, -13.252], [-5.024, 3.241, -10.333], [-1.264, -2.345, -10.333], [-5.031, -3.873, -10.333], [-3.765, -2.364, -10.324], [-3.768, 1.2, -10.326], [-2.526, -0.308, -10.328], [-5.026, -0.314, -10.325], [-3.768, -5.914, -10.338], [-2.514, -3.869, -10.328], [-6.289, -2.35, -10.33], [-5.027, 2.652, -9.41], [-5.03, -0.91, -9.408], [-5.03, -4.466, -9.414], [-2.517, -0.906, -9.41], [-1.255, -1.757, -9.41], [-3.769, 1.8, -9.41], [-3.771, -1.762, -9.41], [-6.291, -1.759, -9.409], [-3.774, -5.323, -9.416], [-2.517, -4.469, -9.411], [0.004, 0.002, -8.181], [-3.773, 0.889, -8.18], [-3.776, -2.674, -8.182], [-5.031, 0.002, -8.18], [-2.513, 0.006, -8.182], [-6.291, -2.671, -8.18], [-1.255, -2.671, -8.182], [-5.034, -3.56, -8.181], [-1.254, 0.889, -8.184], [-2.515, -3.556, -8.183], [-6.292, -1.782, -6.92], [-3.772, 1.778, -6.921], [-2.516, -0.885, -6.922], [-5.029, 2.672, -6.92], [-3.773, -5.342, -6.924], [-2.514, -4.448, -6.923], [-5.033, -4.45, -6.921], [-1.256, -1.779, -6.923], [-3.773, -1.781, -6.923], [-5.032, -0.89, -6.919], [-6.291, -2.668, -5.661], [-2.516, 0.003, -5.662], [-3.776, 0.893, -5.663], [-2.512, -7.121, -5.662], [-2.517, -3.559, -5.664], [-3.771, -6.23, -5.663], [-5.034, 0.001, -5.661], [-1.257, -2.666, -5.662], [-3.775, -2.666, -5.663], [-5.032, -3.56, -5.661], [-5.035, 2.671, -4.405], [-2.516, -0.889, -4.404], [-5.035, -0.89, -4.404], [-6.292, -1.781, -4.402], [-2.514, -4.451, -4.406], [-3.778, 1.781, -4.404], [-1.258, -1.779, -4.402], [-3.775, -5.34, -4.404], [-5.036, -4.452, -4.404], [-3.776, -1.779, -4.403], [-2.518, 0.0, -3.147], [-3.777, -2.67, -3.147], [-5.036, -3.561, -3.147], [-3.777, 0.89, -3.147], [0.0, 0.0, -3.147], [-1.259, -2.67, -3.147], [-2.518, -3.561, -3.147], [-1.259, 0.89, -3.147], [-5.036, 0.0, -3.147], [-6.294, -2.67, -3.147], [-3.777, -5.341, -1.888], [-2.518, -0.89, -1.888], [-3.777, -1.78, -1.888], [-5.036, -4.451, -1.888], [-6.294, -1.78, -1.888], [-5.036, 2.67, -1.888], [-1.259, -1.78, -1.888], [-2.518, -4.451, -1.888], [-3.777, 1.78, -1.888], [-5.036, -0.89, -1.888], [-2.518, -3.561, -0.629], [-1.259, 0.89, -0.629], [-2.518, 0.0, -0.629], [-3.777, -2.67, -0.629], [-5.036, 0.0, -0.629], [-6.294, -2.67, -0.629], [0.0, 0.0, -0.629], [-1.259, -2.67, -0.629], [-5.036, -3.561, -0.629], [-3.777, 0.89, -0.629], [-1.259, -1.78, 0.629], [-2.518, -4.451, 0.629], [-3.777, -5.341, 0.629], [-2.518, -0.89, 0.629], [-3.777, 1.78, 0.629], [-5.036, -0.89, 0.629], [-6.294, -1.78, 0.629], [-5.036, 2.67, 0.629], [-3.777, -1.78, 0.629], [-5.036, -4.451, 0.629], [0.0, 0.0, 1.888], [-1.259, -2.67, 1.888], [-2.518, -3.561, 1.888], [-1.259, 0.89, 1.888], [-5.036, -3.561, 1.888], [-3.777, 0.89, 1.888], [-5.036, 0.0, 1.888], [-6.294, -2.67, 1.888], [-2.518, 0.0, 1.888], [-3.777, -2.67, 1.888], [-6.294, -1.78, 3.147], [-5.036, 2.67, 3.147], [-1.259, -1.78, 3.147], [-2.518, -4.451, 3.147], [-3.777, -1.78, 3.147], [-5.036, -4.451, 3.147], [-3.777, 1.78, 3.147], [-5.036, -0.89, 3.147], [-3.777, -5.341, 3.147], [-2.518, -0.89, 3.147], [-6.294, -2.67, 4.408], [-2.519, 0.002, 4.406], [-3.774, -2.671, 4.405], [-2.516, -3.559, 4.401], [-2.519, -7.117, 4.405], [-3.779, 0.89, 4.405], [-1.259, -2.67, 4.403], [-1.26, 0.891, 4.404], [-5.038, 0.002, 4.404], [-5.034, -3.558, 4.408], [-2.517, -4.448, 5.661], [-2.516, -0.89, 5.663], [-1.26, -1.78, 5.656], [-6.294, -1.777, 5.664], [-3.777, -1.777, 5.66], [-3.779, 1.782, 5.662], [-5.039, 2.671, 5.661], [-5.036, -0.89, 5.659], [-3.774, -5.34, 5.662], [-5.035, -4.454, 5.663], [-1.258, -2.669, 6.911], [-3.78, 0.89, 6.917], [-2.518, -3.555, 6.915], [-3.777, -2.667, 6.917], [-5.033, -3.559, 6.917], [-1.258, 0.89, 6.917], [-5.037, 0.0, 6.914], [-6.292, -2.672, 6.917], [-2.52, 0.005, 6.916], [-7.552, -3.557, 6.915], [-1.255, -1.775, 8.169], [-3.775, -1.768, 8.17], [-3.778, 1.787, 8.171], [-2.516, -4.454, 8.167], [-5.034, 2.669, 8.17], [-5.036, -4.455, 8.172], [-5.036, -0.892, 8.17], [-2.513, -0.892, 8.17], [-6.293, -1.772, 8.17], [-3.776, -5.334, 8.171], [-2.515, -3.537, 9.392], [-3.776, -2.688, 9.391], [-1.255, -2.688, 9.395], [-2.519, 0.021, 9.399], [-6.292, -2.686, 9.396], [-5.035, -3.54, 9.398], [-1.26, 0.872, 9.397], [-2.516, -7.096, 9.394], [-3.779, 0.871, 9.394], [-5.035, 0.018, 9.396], [-1.258, -2.087, 10.308], [-2.515, -4.134, 10.31], [-3.775, -2.092, 10.308], [-3.774, 1.468, 10.311], [-5.034, -4.142, 10.311], [-6.292, -2.08, 10.307], [-5.031, -0.586, 10.308], [-2.521, -0.576, 10.316], [-3.777, -5.656, 10.316], [-5.032, 2.984, 10.308], [-2.831, -4.198, 13.271], [-4.085, -1.82, 13.277], [-5.344, 0.557, 13.279], [-6.606, -3.013, 13.28], [-1.571, -0.634, 13.288], [-2.829, 1.737, 13.29], [-5.974, -1.229, 14.754], [-4.713, -3.601, 14.757], [-2.198, -2.42, 14.758], [-3.453, -5.975, 14.76], [-4.716, 2.332, 14.763], [-3.46, -0.044, 14.763], [-1.568, -0.636, 16.341], [-2.824, 1.738, 16.341], [-6.6, -3.008, 16.341], [-4.085, -1.824, 16.342], [-2.824, -4.197, 16.342], [-5.345, 0.549, 16.342], [-5.971, -1.232, 17.888], [-4.712, -3.605, 17.887], [-3.453, -5.979, 17.886], [-4.712, 2.329, 17.884], [-3.453, -0.044, 17.885], [-2.194, -2.418, 17.887], [-5.34, 0.55, 19.442], [-4.081, -1.824, 19.442], [-2.823, -4.199, 19.442], [-6.6, -3.012, 19.442], [-2.823, 1.736, 19.441], [-1.564, -0.637, 19.441], [-5.969, -1.232, 20.995], [-4.71, -3.606, 20.996], [-3.451, -5.981, 20.997], [-4.71, 2.328, 20.997], [-3.451, -0.046, 20.997], [-2.192, -2.419, 20.996]]}, "structure_relaxed_in_r2scan": {"lattice_angstrom": [[-5.035, 3.561, 0.0], [-2.518, -7.121, 0.0], [2.789, 1.002, 38.949]], "species": ["Zn", "Zn", "Zn", "Zn", "Zn", "Zn", "Ni", "Ni", "Ni", "Ni", "Ni", "Ni", "Zn", "Zn", "Zn", "Zn", "Zn", "Zn", "H", "H", "H", "H", "H", "H", "H", "H", "H", "H", "C", "C", "C", "C", "C", "C", "C", "C", "C", "C", "C", "C", "C", "C", "C", "C", "C", "C", "C", "C", "C", "C", "C", "C", "C", "C", "C", "C", "C", "C", "C", "C", "C", "C", "C", "C", "C", "C", "C", "C", "C", "C", "C", "C", "C", "C", "C", "C", "C", "C", "C", "C", "C", "C", "C", "C", "C", "C", "C", "C", "C", "C", "C", "C", "C", "C", "C", "C", "C", "C", "C", "C", "C", "C", "C", "C", "C", "C", "C", "C", "C", "C", "C", "C", "C", "C", "C", "C", "C", "C", "C", "C", "C", "C", "C", "C", "C", "C", "C", "C", "C", "C", "C", "C", "C", "C", "C", "C", "C", "C", "C", "C", "C", "C", "C", "C", "C", "C", "C", "C", "C", "C", "C", "C", "C", "C", "C", "C", "C", "C", "C", "C", "C", "C", "C", "C", "C", "C", "C", "C", "C", "C", "C", "C", "C", "C", "C", "C", "C", "C", "C", "C", "C", "C", "C", "C", "C", "C", "C", "C", "H", "H", "H", "H", "H", "H", "H", "H", "H", "H", "Zn", "Zn", "Zn", "Zn", "Zn", "Zn", "Ni", "Ni", "Ni", "Ni", "Ni", "Ni", "Zn", "Zn", "Zn", "Zn", "Zn", "Zn", "Ni", "Ni", "Ni", "Ni", "Ni", "Ni", "Zn", "Zn", "Zn", "Zn", "Zn", "Zn", "Ni", "Ni", "Ni", "Ni", "Ni", "Ni"], "cartesian_positions_angstrom": [[-3.098, 1.92, -16.328], [-4.357, -1.641, -16.328], [-5.616, 0.733, -16.328], [-6.874, -2.828, -16.328], [-3.098, -4.014, -16.328], [-1.839, -0.453, -16.328], [-6.245, -1.048, -14.728], [-4.986, 2.514, -14.727], [-3.728, 0.139, -14.728], [-4.986, -3.422, -14.728], [-2.468, -2.234, -14.728], [-3.726, -5.794, -14.727], [-6.874, -2.828, -13.234], [-5.616, 0.733, -13.235], [-4.357, -1.642, -13.239], [-3.097, 1.919, -13.238], [-3.097, -4.014, -13.234], [-1.839, -0.453, -13.235], [-5.032, 3.245, -10.338], [-1.265, -2.353, -10.346], [-5.04, -3.882, -10.339], [-3.775, -2.362, -10.336], [-3.772, 1.202, -10.336], [-2.517, -0.317, -10.337], [-5.028, -0.318, -10.339], [-3.785, -5.919, -10.334], [-2.527, -3.88, -10.342], [-6.298, -2.357, -10.337], [-5.036, 2.652, -9.42], [-5.034, -0.909, -9.419], [-5.038, -4.47, -9.418], [-2.52, -0.911, -9.417], [-1.262, -1.762, -9.425], [-3.778, 1.798, -9.419], [-3.778, -1.766, -9.419], [-6.295, -1.762, -9.419], [-3.78, -5.324, -9.419], [-2.52, -4.472, -9.421], [-0.001, 0.004, -8.19], [-3.778, 0.887, -8.188], [-3.78, -2.677, -8.187], [-5.037, 0.005, -8.19], [-2.522, 0.004, -8.188], [-6.297, -2.673, -8.188], [-1.263, -2.674, -8.192], [-5.04, -3.558, -8.186], [-1.262, 0.885, -8.189], [-2.522, -3.559, -8.19], [-6.296, -1.779, -6.922], [-3.779, 1.781, -6.924], [-2.52, -0.889, -6.923], [-5.037, 2.672, -6.924], [-3.778, -5.341, -6.924], [-2.519, -4.45, -6.924], [-5.038, -4.452, -6.923], [-1.261, -1.78, -6.925], [-3.777, -1.779, -6.924], [-5.037, -0.89, -6.924], [-6.296, -2.671, -5.666], [-2.519, 0.002, -5.665], [-3.779, 0.89, -5.666], [-2.518, -7.121, -5.666], [-2.52, -3.561, -5.666], [-3.776, -6.232, -5.666], [-5.038, 0.002, -5.666], [-1.261, -2.671, -5.666], [-3.778, -2.671, -5.665], [-5.038, -3.56, -5.667], [-5.038, 2.672, -4.408], [-2.521, -0.889, -4.406], [-5.039, -0.89, -4.409], [-6.298, -1.78, -4.408], [-2.52, -4.45, -4.406], [-3.779, 1.781, -4.407], [-1.263, -1.779, -4.407], [-3.779, -5.341, -4.408], [-5.037, -4.45, -4.408], [-3.779, -1.779, -4.407], [-2.518, 0.0, -3.147], [-3.777, -2.67, -3.147], [-5.036, -3.561, -3.147], [-3.777, 0.89, -3.147], [0.0, 0.0, -3.147], [-1.259, -2.67, -3.147], [-2.518, -3.561, -3.147], [-1.259, 0.89, -3.147], [-5.036, 0.0, -3.147], [-6.294, -2.67, -3.147], [-3.777, -5.341, -1.888], [-2.518, -0.89, -1.888], [-3.777, -1.78, -1.888], [-5.036, -4.451, -1.888], [-6.294, -1.78, -1.888], [-5.036, 2.67, -1.888], [-1.259, -1.78, -1.888], [-2.518, -4.451, -1.888], [-3.777, 1.78, -1.888], [-5.036, -0.89, -1.888], [-2.518, -3.561, -0.629], [-1.259, 0.89, -0.629], [-2.518, 0.0, -0.629], [-3.777, -2.67, -0.629], [-5.036, 0.0, -0.629], [-6.294, -2.67, -0.629], [0.0, 0.0, -0.629], [-1.259, -2.67, -0.629], [-5.036, -3.561, -0.629], [-3.777, 0.89, -0.629], [-1.259, -1.78, 0.629], [-2.518, -4.451, 0.629], [-3.777, -5.341, 0.629], [-2.518, -0.89, 0.629], [-3.777, 1.78, 0.629], [-5.036, -0.89, 0.629], [-6.294, -1.78, 0.629], [-5.036, 2.67, 0.629], [-3.777, -1.78, 0.629], [-5.036, -4.451, 0.629], [0.0, 0.0, 1.888], [-1.259, -2.67, 1.888], [-2.518, -3.561, 1.888], [-1.259, 0.89, 1.888], [-5.036, -3.561, 1.888], [-3.777, 0.89, 1.888], [-5.036, 0.0, 1.888], [-6.294, -2.67, 1.888], [-2.518, 0.0, 1.888], [-3.777, -2.67, 1.888], [-6.294, -1.78, 3.147], [-5.036, 2.67, 3.147], [-1.259, -1.78, 3.147], [-2.518, -4.451, 3.147], [-3.777, -1.78, 3.147], [-5.036, -4.451, 3.147], [-3.777, 1.78, 3.147], [-5.036, -0.89, 3.147], [-3.777, -5.341, 3.147], [-2.518, -0.89, 3.147], [-6.296, -2.67, 4.404], [-2.514, -0.0, 4.404], [-3.774, -2.67, 4.403], [-2.516, -3.561, 4.404], [-2.519, -7.124, 4.403], [-3.775, 0.89, 4.404], [-1.258, -2.669, 4.407], [-1.256, 0.892, 4.404], [-5.036, -0.002, 4.406], [-5.035, -3.561, 4.406], [-2.518, -4.45, 5.661], [-2.518, -0.888, 5.663], [-1.26, -1.779, 5.664], [-6.294, -1.781, 5.662], [-3.776, -1.78, 5.663], [-3.775, 1.781, 5.663], [-5.035, 2.67, 5.661], [-5.036, -0.891, 5.664], [-3.777, -5.342, 5.661], [-5.034, -4.451, 5.661], [-1.261, -2.67, 6.92], [-3.779, 0.89, 6.919], [-2.52, -3.56, 6.921], [-3.778, -2.67, 6.92], [-5.034, -3.564, 6.918], [-1.259, 0.89, 6.917], [-5.037, 0.0, 6.919], [-6.292, -2.673, 6.916], [-2.519, 0.0, 6.922], [-7.552, -3.561, 6.918], [-1.259, -1.774, 8.182], [-3.777, -1.775, 8.183], [-3.78, 1.781, 8.184], [-2.517, -4.457, 8.181], [-5.035, 2.669, 8.181], [-5.039, -4.458, 8.18], [-5.037, -0.893, 8.181], [-2.519, -0.891, 8.187], [-6.293, -1.778, 8.178], [-3.777, -5.34, 8.183], [-2.519, -3.544, 9.409], [-3.776, -2.691, 9.411], [-1.262, -2.69, 9.41], [-2.521, 0.02, 9.416], [-6.294, -2.689, 9.407], [-5.035, -3.543, 9.406], [-1.261, 0.871, 9.415], [-2.519, -7.102, 9.411], [-3.781, 0.868, 9.413], [-5.039, 0.017, 9.409], [-1.258, -2.095, 10.327], [-2.516, -4.136, 10.331], [-3.773, -2.098, 10.332], [-3.786, 1.46, 10.333], [-5.038, -4.134, 10.325], [-6.297, -2.092, 10.324], [-5.041, -0.575, 10.329], [-2.524, -0.568, 10.339], [-3.777, -5.657, 10.332], [-5.034, 2.991, 10.331], [-2.829, -4.199, 13.253], [-4.087, -1.825, 13.248], [-5.349, 0.551, 13.262], [-6.606, -3.012, 13.265], [-1.572, -0.636, 13.258], [-2.83, 1.737, 13.258], [-5.974, -1.23, 14.748], [-4.714, -3.603, 14.747], [-2.202, -2.419, 14.748], [-3.459, -5.977, 14.748], [-4.718, 2.33, 14.75], [-3.46, -0.046, 14.748], [-1.57, -0.638, 16.344], [-2.828, 1.736, 16.343], [-6.604, -3.011, 16.344], [-4.087, -1.825, 16.345], [-2.828, -4.198, 16.345], [-5.347, 0.549, 16.345], [-5.975, -1.232, 17.911], [-4.716, -3.605, 17.911], [-3.458, -5.979, 17.91], [-4.716, 2.33, 17.909], [-3.457, -0.044, 17.91], [-2.198, -2.418, 17.911], [-5.345, 0.549, 19.48], [-4.086, -1.825, 19.48], [-2.827, -4.199, 19.48], [-6.604, -3.012, 19.48], [-2.827, 1.736, 19.48], [-1.568, -0.638, 19.48], [-5.974, -1.232, 21.049], [-4.715, -3.606, 21.05], [-3.457, -5.979, 21.05], [-4.715, 2.329, 21.05], [-3.456, -0.045, 21.05], [-2.198, -2.419, 21.05]]}}, {"contact_face": "(100)", "contact_strains_percent": [4.4, -0.1], "area_angstrom2": 35.9, "formula": "C112H16Ni20Zn24", "electron_barrier_eV": 4.9, "hole_barrier_eV": 0.4, "interface_energy_J_per_m2": 0.28, "k_mesh": [6, 4, 1], "largest_force_eV_per_angstrom": 0.122, "relaxation_settled": true, "thickest_mixed_layer_angstrom": 0.0, "contact_atoms": 44, "contact_atoms_over_3.6_angstrom_from_the_semiconductors": 44, "structure_from_the_learned_potential": {"lattice_angstrom": [[2.518, 3.561, 0.0], [-7.553, 3.561, 0.0], [3.606, 0.172, 36.865]], "species": ["Zn", "Zn", "Zn", "Zn", "Ni", "Ni", "Ni", "Ni", "Zn", "Zn", "Zn", "Zn", "H", "H", "H", "H", "H", "H", "H", "H", "C", "C", "C", "C", "C", "C", "C", "C", "C", "C", "C", "C", "C", "C", "C", "C", "C", "C", "C", "C", "C", "C", "C", "C", "C", "C", "C", "C", "C", "C", "C", "C", "C", "C", "C", "C", "C", "C", "C", "C", "C", "C", "C", "C", "C", "C", "C", "C", "C", "C", "C", "C", "C", "C", "C", "C", "C", "C", "C", "C", "C", "C", "C", "C", "C", "C", "C", "C", "C", "C", "C", "C", "C", "C", "C", "C", "C", "C", "C", "C", "C", "C", "C", "C", "C", "C", "C", "C", "C", "C", "C", "C", "C", "C", "C", "C", "C", "C", "C", "C", "C", "C", "C", "C", "C", "C", "C", "C", "C", "C", "C", "C", "H", "H", "H", "H", "H", "H", "H", "H", "Zn", "Zn", "Zn", "Zn", "Ni", "Ni", "Ni", "Ni", "Zn", "Zn", "Zn", "Zn", "Ni", "Ni", "Ni", "Ni", "Zn", "Zn", "Zn", "Zn", "Ni", "Ni", "Ni", "Ni", "Zn", "Zn", "Zn", "Zn", "Ni", "Ni", "Ni", "Ni"], "cartesian_positions_angstrom": [[-0.168, 0.558, -13.274], [-3.944, 2.337, -13.272], [-4.573, 5.008, -13.272], [-0.798, 3.227, -13.272], [-5.834, 3.224, -11.902], [1.09, 2.334, -11.904], [-2.06, 1.443, -11.901], [-2.687, 4.112, -11.897], [-3.948, 2.336, -10.67], [-0.169, 0.557, -10.677], [-4.577, 5.007, -10.67], [-0.797, 3.223, -10.67], [0.005, 3.248, -7.806], [-3.77, 4.758, -7.804], [-2.523, 3.244, -7.812], [-6.292, 4.761, -7.807], [-1.266, 1.202, -7.814], [-5.032, 3.247, -7.807], [-5.028, 6.807, -7.804], [-1.254, 4.76, -7.805], [-0.0, 2.649, -6.892], [1.26, 1.799, -6.892], [-1.257, 1.797, -6.895], [-2.516, 2.651, -6.892], [-3.774, 5.36, -6.891], [-5.033, 6.211, -6.888], [-5.033, 2.652, -6.889], [-3.776, 1.798, -6.889], [0.005, 3.566, -5.665], [-6.292, 4.452, -5.661], [-1.254, 0.889, -5.665], [-3.774, 4.449, -5.663], [0.004, 0.005, -5.665], [-2.515, 3.564, -5.664], [-5.035, 3.567, -5.665], [-1.255, 4.45, -5.66], [1.258, 1.783, -4.404], [-3.778, 1.783, -4.404], [-0.002, 2.671, -4.408], [-5.037, 2.674, -4.408], [-2.515, 2.671, -4.406], [-5.036, 6.234, -4.408], [-3.777, 5.342, -4.405], [-1.258, 1.778, -4.406], [-5.036, 3.561, -3.147], [-3.777, 4.451, -3.147], [-2.518, 3.561, -3.147], [-1.259, 4.451, -3.147], [-5.036, 7.121, -3.147], [-6.294, 4.451, -3.147], [0.0, 3.561, -3.147], [-1.259, 0.89, -3.147], [-3.777, 5.341, -1.888], [-5.036, 2.67, -1.888], [-1.259, 5.341, -1.888], [-2.518, 2.67, -1.888], [1.259, 1.78, -1.888], [-5.036, 6.231, -1.888], [-1.259, 1.78, -1.888], [0.0, 2.67, -1.888], [-5.036, 3.561, -0.629], [-3.777, 4.451, -0.629], [-2.518, 3.561, -0.629], [-1.259, 4.451, -0.629], [-5.036, 7.121, -0.629], [-6.294, 4.451, -0.629], [0.0, 3.561, -0.629], [-1.259, 0.89, -0.629], [-3.777, 5.341, 0.629], [-5.036, 2.67, 0.629], [-3.777, 1.78, 0.629], [-2.518, 2.67, 0.629], [-6.294, 5.341, 0.629], [-5.036, 6.231, 0.629], [-1.259, 1.78, 0.629], [0.0, 2.67, 0.629], [-5.036, 3.561, 1.888], [-3.777, 4.451, 1.888], [-2.518, 3.561, 1.888], [-1.259, 4.451, 1.888], [-5.036, 7.121, 1.888], [-6.294, 4.451, 1.888], [0.0, 3.561, 1.888], [-1.259, 0.89, 1.888], [-3.777, 5.341, 3.147], [-5.036, 2.67, 3.147], [-3.777, 1.78, 3.147], [-2.518, 2.67, 3.147], [-6.294, 5.341, 3.147], [-5.036, 6.231, 3.147], [-1.259, 1.78, 3.147], [0.0, 2.67, 3.147], [-2.52, 3.562, 4.404], [-0.001, 3.56, 4.405], [-5.037, 3.56, 4.404], [-3.78, 4.451, 4.404], [-6.294, 4.451, 4.404], [-1.259, 0.89, 4.405], [-1.26, 4.451, 4.405], [0.001, 0.002, 4.403], [-5.036, 6.232, 5.659], [-0.001, 2.671, 5.661], [-3.778, 1.778, 5.663], [-2.519, 2.672, 5.662], [1.259, 1.78, 5.661], [-3.776, 5.341, 5.659], [-1.258, 1.78, 5.662], [-5.034, 2.673, 5.661], [-6.295, 4.451, 6.92], [-5.037, 7.12, 6.917], [-1.261, 4.453, 6.921], [-1.26, 0.892, 6.918], [-2.52, 3.562, 6.92], [-5.036, 3.562, 6.918], [-0.002, 3.561, 6.918], [-3.779, 4.455, 6.917], [-3.778, 1.788, 8.179], [-2.518, 2.67, 8.18], [-5.037, 2.668, 8.176], [-1.26, 1.785, 8.179], [-5.036, 6.23, 8.178], [1.261, 1.784, 8.177], [0.002, 2.667, 8.178], [-3.779, 5.348, 8.176], [-0.003, 3.583, 9.404], [-1.261, 4.435, 9.404], [-1.26, 0.872, 9.408], [0.0, 0.021, 9.406], [-6.296, 4.432, 9.407], [-3.778, 4.434, 9.403], [-2.52, 3.583, 9.41], [-5.035, 3.584, 9.404], [-0.001, 2.983, 10.32], [-3.772, 5.032, 10.32], [-1.261, 5.035, 10.321], [-1.262, 1.468, 10.324], [-5.035, 6.537, 10.318], [-2.52, 2.991, 10.33], [-6.299, 5.027, 10.326], [-5.037, 2.989, 10.323], [-4.115, 4.302, 13.114], [-4.754, 6.967, 13.116], [-0.976, 5.186, 13.124], [-0.339, 2.529, 13.128], [-2.862, 6.082, 14.347], [-6.007, 5.182, 14.349], [0.92, 4.306, 14.353], [-2.235, 3.401, 14.354], [-4.116, 4.299, 15.717], [-4.749, 6.967, 15.718], [-0.974, 5.185, 15.72], [-0.336, 2.521, 15.721], [0.919, 4.299, 17.02], [-2.231, 3.401, 17.02], [-2.86, 6.076, 17.018], [-6.006, 5.183, 17.019], [-4.747, 6.966, 18.341], [-0.338, 2.517, 18.342], [-0.971, 5.184, 18.341], [-4.116, 4.296, 18.341], [0.919, 4.294, 19.657], [-2.229, 3.401, 19.656], [-2.858, 6.073, 19.656], [-6.005, 5.181, 19.656], [-4.746, 6.963, 20.972], [-0.338, 2.513, 20.971], [-0.969, 5.183, 20.972], [-4.115, 4.293, 20.971], [0.919, 4.29, 22.293], [-2.227, 3.4, 22.292], [-2.857, 6.071, 22.292], [-6.005, 5.179, 22.292]]}, "structure_relaxed_in_r2scan": {"lattice_angstrom": [[2.518, 3.561, 0.0], [-7.553, 3.561, 0.0], [3.603, 0.182, 36.748]], "species": ["Zn", "Zn", "Zn", "Zn", "Ni", "Ni", "Ni", "Ni", "Zn", "Zn", "Zn", "Zn", "H", "H", "H", "H", "H", "H", "H", "H", "C", "C", "C", "C", "C", "C", "C", "C", "C", "C", "C", "C", "C", "C", "C", "C", "C", "C", "C", "C", "C", "C", "C", "C", "C", "C", "C", "C", "C", "C", "C", "C", "C", "C", "C", "C", "C", "C", "C", "C", "C", "C", "C", "C", "C", "C", "C", "C", "C", "C", "C", "C", "C", "C", "C", "C", "C", "C", "C", "C", "C", "C", "C", "C", "C", "C", "C", "C", "C", "C", "C", "C", "C", "C", "C", "C", "C", "C", "C", "C", "C", "C", "C", "C", "C", "C", "C", "C", "C", "C", "C", "C", "C", "C", "C", "C", "C", "C", "C", "C", "C", "C", "C", "C", "C", "C", "C", "C", "C", "C", "C", "C", "H", "H", "H", "H", "H", "H", "H", "H", "Zn", "Zn", "Zn", "Zn", "Ni", "Ni", "Ni", "Ni", "Zn", "Zn", "Zn", "Zn", "Ni", "Ni", "Ni", "Ni", "Zn", "Zn", "Zn", "Zn", "Ni", "Ni", "Ni", "Ni", "Zn", "Zn", "Zn", "Zn", "Ni", "Ni", "Ni", "Ni"], "cartesian_positions_angstrom": [[-0.166, 0.552, -13.177], [-3.943, 2.332, -13.177], [-4.571, 5.004, -13.176], [-0.795, 3.222, -13.178], [-5.829, 3.226, -11.798], [1.094, 2.33, -11.798], [-2.055, 1.442, -11.8], [-2.684, 4.112, -11.8], [-3.943, 2.33, -10.577], [-0.168, 0.551, -10.578], [-4.567, 5.006, -10.576], [-0.795, 3.222, -10.582], [0.003, 3.244, -7.819], [-3.776, 4.767, -7.821], [-2.516, 3.245, -7.817], [-6.294, 4.77, -7.822], [-1.261, 1.208, -7.82], [-5.04, 3.246, -7.819], [-5.037, 6.806, -7.818], [-1.26, 4.768, -7.819], [0.0, 2.651, -6.898], [1.259, 1.799, -6.901], [-1.259, 1.8, -6.9], [-2.518, 2.652, -6.898], [-3.778, 5.36, -6.9], [-5.036, 6.213, -6.899], [-5.037, 2.652, -6.9], [-3.778, 1.8, -6.899], [-0.0, 3.564, -5.669], [-6.295, 4.449, -5.669], [-1.26, 0.888, -5.669], [-3.777, 4.448, -5.669], [-0.001, 0.004, -5.668], [-2.518, 3.565, -5.669], [-5.036, 3.565, -5.669], [-1.259, 4.449, -5.668], [1.259, 1.781, -4.406], [-3.777, 1.781, -4.406], [-0.001, 2.672, -4.406], [-5.036, 2.672, -4.407], [-2.518, 2.672, -4.406], [-5.036, 6.232, -4.406], [-3.777, 5.342, -4.406], [-1.26, 1.781, -4.406], [-5.036, 3.561, -3.147], [-3.777, 4.451, -3.147], [-2.518, 3.561, -3.147], [-1.259, 4.451, -3.147], [-5.036, 7.121, -3.147], [-6.294, 4.451, -3.147], [0.0, 3.561, -3.147], [-1.259, 0.89, -3.147], [-3.777, 5.341, -1.888], [-5.036, 2.67, -1.888], [-1.259, 5.341, -1.888], [-2.518, 2.67, -1.888], [1.259, 1.78, -1.888], [-5.036, 6.231, -1.888], [-1.259, 1.78, -1.888], [0.0, 2.67, -1.888], [-5.036, 3.561, -0.629], [-3.777, 4.451, -0.629], [-2.518, 3.561, -0.629], [-1.259, 4.451, -0.629], [-5.036, 7.121, -0.629], [-6.294, 4.451, -0.629], [0.0, 3.561, -0.629], [-1.259, 0.89, -0.629], [-3.777, 5.341, 0.629], [-5.036, 2.67, 0.629], [-3.777, 1.78, 0.629], [-2.518, 2.67, 0.629], [-6.294, 5.341, 0.629], [-5.036, 6.231, 0.629], [-1.259, 1.78, 0.629], [0.0, 2.67, 0.629], [-5.036, 3.561, 1.888], [-3.777, 4.451, 1.888], [-2.518, 3.561, 1.888], [-1.259, 4.451, 1.888], [-5.036, 7.121, 1.888], [-6.294, 4.451, 1.888], [0.0, 3.561, 1.888], [-1.259, 0.89, 1.888], [-3.777, 5.341, 3.147], [-5.036, 2.67, 3.147], [-3.777, 1.78, 3.147], [-2.518, 2.67, 3.147], [-6.294, 5.341, 3.147], [-5.036, 6.231, 3.147], [-1.259, 1.78, 3.147], [0.0, 2.67, 3.147], [-2.518, 3.561, 4.407], [-0.0, 3.561, 4.407], [-5.036, 3.56, 4.407], [-3.777, 4.451, 4.406], [-6.294, 4.451, 4.407], [-1.259, 0.89, 4.406], [-1.259, 4.451, 4.407], [0.0, 0.0, 4.407], [-5.036, 6.23, 5.666], [0.001, 2.67, 5.666], [-3.776, 1.781, 5.667], [-2.517, 2.671, 5.666], [1.259, 1.779, 5.667], [-3.776, 5.341, 5.666], [-1.259, 1.78, 5.666], [-5.035, 2.67, 5.667], [-6.294, 4.45, 6.925], [-5.035, 7.12, 6.925], [-1.26, 4.452, 6.927], [-1.258, 0.89, 6.926], [-2.518, 3.56, 6.924], [-5.034, 3.56, 6.926], [-0.0, 3.561, 6.925], [-3.776, 4.453, 6.926], [-3.775, 1.786, 8.189], [-2.516, 2.67, 8.188], [-5.036, 2.668, 8.189], [-1.258, 1.784, 8.187], [-5.036, 6.228, 8.189], [1.259, 1.782, 8.187], [0.001, 2.667, 8.186], [-3.777, 5.344, 8.19], [-0.002, 3.582, 9.415], [-1.262, 4.432, 9.418], [-1.259, 0.87, 9.416], [0.002, 0.021, 9.419], [-6.291, 4.432, 9.419], [-3.776, 4.433, 9.422], [-2.518, 3.577, 9.422], [-5.034, 3.577, 9.421], [-0.0, 2.99, 10.337], [-3.774, 5.027, 10.342], [-1.263, 5.024, 10.34], [-1.262, 1.459, 10.336], [-5.035, 6.549, 10.341], [-2.516, 2.986, 10.341], [-6.288, 5.024, 10.338], [-5.036, 2.984, 10.34], [-4.112, 4.3, 13.097], [-4.748, 6.968, 13.094], [-0.972, 5.186, 13.093], [-0.337, 2.518, 13.095], [-2.857, 6.081, 14.316], [-6.004, 5.186, 14.316], [0.919, 4.3, 14.317], [-2.228, 3.405, 14.317], [-4.115, 4.298, 15.696], [-4.747, 6.967, 15.694], [-0.971, 5.186, 15.694], [-0.338, 2.518, 15.695], [0.92, 4.299, 16.984], [-2.228, 3.404, 16.984], [-2.857, 6.079, 16.984], [-6.004, 5.185, 16.984], [-4.747, 6.966, 18.314], [-0.338, 2.516, 18.314], [-0.97, 5.185, 18.314], [-4.115, 4.296, 18.314], [0.92, 4.297, 19.634], [-2.227, 3.404, 19.634], [-2.857, 6.077, 19.634], [-6.004, 5.184, 19.634], [-4.746, 6.964, 20.954], [-0.338, 2.515, 20.955], [-0.969, 5.185, 20.955], [-4.115, 4.295, 20.955], [0.92, 4.295, 22.285], [-2.227, 3.404, 22.285], [-2.856, 6.075, 22.285], [-6.004, 5.184, 22.284]]}}, {"contact_face": "(100)", "contact_strains_percent": [4.5, -0.3], "area_angstrom2": 53.8, "formula": "C156H24Ni30Zn36", "electron_barrier_eV": 4.86, "hole_barrier_eV": 0.44, "interface_energy_J_per_m2": 0.28, "k_mesh": [4, 4, 1], "largest_force_eV_per_angstrom": 0.077, "relaxation_settled": true, "thickest_mixed_layer_angstrom": 0.0, "contact_atoms": 66, "contact_atoms_over_3.6_angstrom_from_the_semiconductors": 66, "structure_from_the_learned_potential": {"lattice_angstrom": [[0.0, 7.121, 0.0], [-7.553, -3.561, 0.0], [1.216, 1.766, 35.764]], "species": ["Zn", "Zn", "Zn", "Zn", "Zn", "Zn", "Ni", "Ni", "Ni", "Ni", "Ni", "Ni", "Zn", "Zn", "Zn", "Zn", "Zn", "Zn", "H", "H", "H", "H", "H", "H", "H", "H", "H", "H", "H", "H", "C", "C", "C", "C", "C", "C", "C", "C", "C", "C", "C", "C", "C", "C", "C", "C", "C", "C", "C", "C", "C", "C", "C", "C", "C", "C", "C", "C", "C", "C", "C", "C", "C", "C", "C", "C", "C", "C", "C", "C", "C", "C", "C", "C", "C", "C", "C", "C", "C", "C", "C", "C", "C", "C", "C", "C", "C", "C", "C", "C", "C", "C", "C", "C", "C", "C", "C", "C", "C", "C", "C", "C", "C", "C", "C", "C", "C", "C", "C", "C", "C", "C", "C", "C", "C", "C", "C", "C", "C", "C", "C", "C", "C", "C", "C", "C", "C", "C", "C", "C", "C", "C", "C", "C", "C", "C", "C", "C", "C", "C", "C", "C", "C", "C", "C", "C", "C", "C", "C", "C", "C", "C", "C", "C", "C", "C", "C", "C", "C", "C", "C", "C", "C", "C", "C", "C", "C", "C", "C", "C", "C", "C", "C", "C", "C", "C", "C", "C", "C", "C", "C", "C", "C", "C", "C", "C", "H", "H", "H", "H", "H", "H", "H", "H", "H", "H", "H", "H", "Zn", "Zn", "Zn", "Zn", "Zn", "Zn", "Ni", "Ni", "Ni", "Ni", "Ni", "Ni", "Zn", "Zn", "Zn", "Zn", "Zn", "Zn", "Ni", "Ni", "Ni", "Ni", "Ni", "Ni", "Zn", "Zn", "Zn", "Zn", "Zn", "Zn", "Ni", "Ni", "Ni", "Ni", "Ni", "Ni", "Zn", "Zn", "Zn", "Zn", "Zn", "Zn", "Ni", "Ni", "Ni", "Ni", "Ni", "Ni"], "cartesian_positions_angstrom": [[-1.856, 5.804, -13.304], [-5.633, 0.462, -13.304], [-0.598, 2.837, -13.302], [-3.114, 1.649, -13.302], [-4.375, 4.617, -13.302], [-6.891, 3.43, -13.301], [-3.746, -0.431, -11.933], [-7.52, 1.351, -11.933], [-2.489, 3.722, -11.928], [-1.222, 0.759, -11.927], [-6.266, -1.618, -11.926], [-5.001, 2.538, -11.927], [-1.858, 5.801, -10.706], [-5.634, 0.461, -10.699], [-0.602, 2.841, -10.693], [-3.113, 1.64, -10.696], [-4.378, 4.618, -10.692], [-6.891, 3.422, -10.689], [-2.526, 3.247, -7.815], [-5.04, 3.246, -7.812], [-1.26, 1.216, -7.815], [-6.294, -2.353, -7.82], [-6.301, 1.208, -7.808], [-0.005, 6.816, -7.81], [-3.786, 1.204, -7.809], [-2.52, -0.303, -7.803], [-5.036, -0.314, -7.809], [-3.777, 4.76, -7.804], [-7.545, -0.31, -7.811], [-1.261, 4.765, -7.808], [-5.042, 2.653, -6.893], [-2.523, 2.652, -6.896], [-1.261, 1.806, -6.892], [-7.559, 2.655, -6.895], [-6.295, -1.761, -6.901], [-2.521, -0.905, -6.89], [-3.777, -1.762, -6.89], [-6.301, 1.804, -6.89], [-3.783, 1.803, -6.893], [-5.036, -0.911, -6.893], [-7.552, -0.91, -6.895], [-1.264, 5.362, -6.891], [-6.295, -2.67, -5.668], [-2.517, 3.565, -5.666], [-1.258, 0.889, -5.666], [-5.039, 3.564, -5.662], [0.001, 0.006, -5.665], [-5.036, 0.004, -5.666], [-3.778, 4.445, -5.663], [-3.779, 0.889, -5.665], [-7.556, 0.005, -5.668], [-2.519, 0.009, -5.663], [-1.26, 4.45, -5.662], [-6.296, 0.885, -5.665], [-6.294, -1.78, -4.405], [-1.257, 1.781, -4.405], [-2.516, 2.673, -4.406], [0.002, 2.673, -4.407], [-5.038, 2.667, -4.404], [-3.775, -1.78, -4.404], [-5.035, -0.889, -4.406], [-3.775, 1.781, -4.404], [-0.002, 6.233, -4.405], [-1.26, 5.342, -4.402], [-2.517, -0.888, -4.406], [-6.299, 1.778, -4.406], [0.0, 0.0, -3.147], [-1.259, 4.451, -3.147], [0.0, 3.561, -3.147], [-1.259, 0.89, -3.147], [-5.036, 3.561, -3.147], [-6.294, 0.89, -3.147], [-5.036, 0.0, -3.147], [-6.294, -2.67, -3.147], [-2.518, 3.561, -3.147], [-3.777, 0.89, -3.147], [-2.518, 0.0, -3.147], [-3.777, 4.451, -3.147], [-6.294, -1.78, -1.888], [0.0, 6.231, -1.888], [-6.294, 1.78, -1.888], [0.0, 2.67, -1.888], [-3.777, -1.78, -1.888], [-5.036, 2.67, -1.888], [-3.777, 1.78, -1.888], [-5.036, -0.89, -1.888], [-1.259, 5.341, -1.888], [-2.518, 2.67, -1.888], [-1.259, 1.78, -1.888], [-2.518, -0.89, -1.888], [-5.036, 0.0, -0.629], [-6.294, -2.67, -0.629], [-5.036, 3.561, -0.629], [-6.294, 0.89, -0.629], [-2.518, 0.0, -0.629], [-3.777, 4.451, -0.629], [-2.518, 3.561, -0.629], [-3.777, 0.89, -0.629], [0.0, 0.0, -0.629], [-1.259, 4.451, -0.629], [0.0, 3.561, -0.629], [-1.259, 0.89, -0.629], [-3.777, 1.78, 0.629], [-5.036, -0.89, 0.629], [-3.777, -1.78, 0.629], [-5.036, 2.67, 0.629], [-1.259, 1.78, 0.629], [-2.518, -0.89, 0.629], [-1.259, 5.341, 0.629], [-2.518, 2.67, 0.629], [-6.294, -1.78, 0.629], [-7.553, 2.67, 0.629], [-6.294, 1.78, 0.629], [-7.553, -0.89, 0.629], [-2.518, 3.561, 1.888], [-3.777, 0.89, 1.888], [-2.518, 0.0, 1.888], [-3.777, 4.451, 1.888], [0.0, 3.561, 1.888], [-1.259, 0.89, 1.888], [0.0, 0.0, 1.888], [-1.259, 4.451, 1.888], [-5.036, 0.0, 1.888], [-6.294, -2.67, 1.888], [-5.036, 3.561, 1.888], [-6.294, 0.89, 1.888], [-1.259, 5.341, 3.147], [-2.518, 2.67, 3.147], [-1.259, 1.78, 3.147], [-2.518, -0.89, 3.147], [-6.294, 1.78, 3.147], [-7.553, -0.89, 3.147], [-6.294, -1.78, 3.147], [-7.553, 2.67, 3.147], [-3.777, 1.78, 3.147], [-5.036, -0.89, 3.147], [-3.777, -1.78, 3.147], [-5.036, 2.67, 3.147], [-2.518, 3.56, 4.404], [-3.777, 0.892, 4.404], [-5.036, 3.56, 4.403], [-6.295, 0.888, 4.403], [-6.295, -2.67, 4.404], [-7.555, 0.0, 4.402], [-3.777, 4.45, 4.403], [-2.52, 0.002, 4.402], [-5.034, 0.001, 4.402], [-7.553, -3.56, 4.403], [-1.26, 4.45, 4.404], [-1.259, 0.889, 4.404], [-5.039, 2.675, 5.664], [-6.294, -1.777, 5.661], [-6.296, 1.78, 5.66], [-3.782, 1.782, 5.662], [-5.036, -0.886, 5.662], [-3.779, 5.342, 5.661], [-2.523, 2.672, 5.664], [-7.554, 2.671, 5.662], [-7.555, -0.888, 5.662], [-1.261, 5.342, 5.662], [-1.262, 1.784, 5.659], [-2.52, -0.888, 5.66], [-5.035, 3.569, 6.923], [-6.295, -2.672, 6.919], [-5.041, 0.004, 6.924], [-3.777, 4.451, 6.921], [-3.783, 0.887, 6.919], [-7.556, -3.552, 6.918], [-2.521, 0.007, 6.918], [-6.296, 0.89, 6.922], [-1.262, 0.889, 6.917], [-1.263, 4.449, 6.921], [-7.556, 0.008, 6.921], [-2.521, 3.568, 6.921], [-5.035, -0.909, 8.151], [-6.296, -1.756, 8.145], [-5.038, 2.659, 8.151], [-6.299, 1.806, 8.148], [-3.775, -1.757, 8.15], [-1.262, 5.362, 8.148], [-2.517, -0.905, 8.147], [-7.56, 2.657, 8.148], [-7.554, -0.904, 8.149], [-2.52, 2.654, 8.145], [-3.78, 1.802, 8.144], [-1.26, 1.803, 8.143], [-6.298, -2.355, 9.061], [-3.78, 1.202, 9.059], [-7.557, 3.253, 9.065], [-2.525, 3.26, 9.056], [-5.037, -0.311, 9.068], [-2.516, -0.306, 9.062], [-1.259, 1.205, 9.059], [-5.035, 3.261, 9.064], [-6.299, 1.205, 9.061], [-3.773, 4.77, 9.07], [-7.551, -0.309, 9.066], [-1.262, 4.767, 9.066], [-1.901, 3.417, 11.955], [-6.939, 1.054, 11.956], [-5.676, -1.925, 11.968], [-3.165, -0.724, 11.967], [-0.643, 0.455, 11.971], [-4.419, 2.235, 11.973], [-3.785, 4.312, 13.196], [-5.052, 0.156, 13.196], [-1.274, 5.495, 13.195], [-7.564, -1.027, 13.196], [-6.307, 3.122, 13.201], [-2.529, 1.346, 13.201], [-1.899, 3.421, 14.566], [-6.937, 1.048, 14.566], [-5.676, -1.921, 14.568], [-3.16, -0.732, 14.568], [-0.641, 0.453, 14.569], [-4.418, 2.234, 14.569], [-1.271, 5.495, 15.872], [-7.564, -1.032, 15.872], [-3.787, 4.309, 15.872], [-2.529, 1.341, 15.873], [-6.306, 3.122, 15.873], [-5.048, 0.154, 15.872], [-0.641, 0.452, 17.196], [-6.935, 1.045, 17.196], [-3.159, -0.735, 17.197], [-1.899, 3.418, 17.196], [-5.676, -1.922, 17.197], [-4.417, 2.232, 17.197], [-1.27, 5.494, 18.515], [-7.564, -1.034, 18.515], [-3.787, 4.307, 18.515], [-2.529, 1.34, 18.515], [-6.305, 3.12, 18.515], [-5.047, 0.153, 18.515], [-0.64, 0.45, 19.832], [-6.935, 1.044, 19.832], [-3.158, -0.736, 19.833], [-1.899, 3.417, 19.832], [-5.675, -1.924, 19.833], [-4.417, 2.23, 19.833], [-1.27, 5.492, 21.156], [-7.563, -1.035, 21.156], [-3.786, 4.306, 21.156], [-2.528, 1.338, 21.155], [-6.305, 3.118, 21.155], [-5.047, 0.151, 21.156]]}, "structure_relaxed_in_r2scan": {"lattice_angstrom": [[0.0, 7.121, 0.0], [-7.553, -3.561, 0.0], [1.214, 1.768, 35.576]], "species": ["Zn", "Zn", "Zn", "Zn", "Zn", "Zn", "Ni", "Ni", "Ni", "Ni", "Ni", "Ni", "Zn", "Zn", "Zn", "Zn", "Zn", "Zn", "H", "H", "H", "H", "H", "H", "H", "H", "H", "H", "H", "H", "C", "C", "C", "C", "C", "C", "C", "C", "C", "C", "C", "C", "C", "C", "C", "C", "C", "C", "C", "C", "C", "C", "C", "C", "C", "C", "C", "C", "C", "C", "C", "C", "C", "C", "C", "C", "C", "C", "C", "C", "C", "C", "C", "C", "C", "C", "C", "C", "C", "C", "C", "C", "C", "C", "C", "C", "C", "C", "C", "C", "C", "C", "C", "C", "C", "C", "C", "C", "C", "C", "C", "C", "C", "C", "C", "C", "C", "C", "C", "C", "C", "C", "C", "C", "C", "C", "C", "C", "C", "C", "C", "C", "C", "C", "C", "C", "C", "C", "C", "C", "C", "C", "C", "C", "C", "C", "C", "C", "C", "C", "C", "C", "C", "C", "C", "C", "C", "C", "C", "C", "C", "C", "C", "C", "C", "C", "C", "C", "C", "C", "C", "C", "C", "C", "C", "C", "C", "C", "C", "C", "C", "C", "C", "C", "C", "C", "C", "C", "C", "C", "C", "C", "C", "C", "C", "C", "H", "H", "H", "H", "H", "H", "H", "H", "H", "H", "H", "H", "Zn", "Zn", "Zn", "Zn", "Zn", "Zn", "Ni", "Ni", "Ni", "Ni", "Ni", "Ni", "Zn", "Zn", "Zn", "Zn", "Zn", "Zn", "Ni", "Ni", "Ni", "Ni", "Ni", "Ni", "Zn", "Zn", "Zn", "Zn", "Zn", "Zn", "Ni", "Ni", "Ni", "Ni", "Ni", "Ni", "Zn", "Zn", "Zn", "Zn", "Zn", "Zn", "Ni", "Ni", "Ni", "Ni", "Ni", "Ni"], "cartesian_positions_angstrom": [[-1.855, 5.804, -13.158], [-5.632, 0.463, -13.159], [-0.597, 2.836, -13.158], [-3.114, 1.65, -13.158], [-4.373, 4.617, -13.159], [-6.892, 3.43, -13.16], [-3.743, -0.427, -11.797], [-7.521, 1.352, -11.798], [-2.484, 3.726, -11.795], [-1.228, 0.76, -11.796], [-6.262, -1.613, -11.799], [-5.002, 2.539, -11.799], [-1.855, 5.803, -10.549], [-5.632, 0.463, -10.553], [-0.595, 2.836, -10.548], [-3.116, 1.65, -10.549], [-4.374, 4.617, -10.554], [-6.89, 3.431, -10.558], [-2.515, 3.244, -7.818], [-5.036, 3.242, -7.82], [-1.259, 1.205, -7.82], [-6.293, -2.352, -7.818], [-6.295, 1.207, -7.818], [-0.0, 6.806, -7.816], [-3.778, 1.207, -7.817], [-2.518, -0.315, -7.818], [-5.034, -0.318, -7.819], [-3.775, 4.767, -7.817], [-7.553, -0.316, -7.819], [-1.257, 4.765, -7.818], [-5.036, 2.652, -6.899], [-2.516, 2.652, -6.899], [-1.259, 1.797, -6.9], [-7.553, 2.651, -6.896], [-6.295, -1.762, -6.898], [-2.517, -0.909, -6.899], [-3.776, -1.76, -6.897], [-6.294, 1.799, -6.897], [-3.776, 1.801, -6.897], [-5.036, -0.91, -6.899], [-7.554, -0.91, -6.899], [-1.258, 5.358, -6.899], [-6.294, -2.674, -5.667], [-2.518, 3.563, -5.668], [-1.26, 0.888, -5.668], [-5.036, 3.562, -5.668], [-0.001, 0.004, -5.668], [-5.036, 0.002, -5.669], [-3.777, 4.446, -5.668], [-3.777, 0.887, -5.668], [-7.553, 0.003, -5.669], [-2.518, 0.004, -5.668], [-1.259, 4.446, -5.668], [-6.294, 0.887, -5.667], [-6.294, -1.78, -4.406], [-1.259, 1.78, -4.406], [-2.518, 2.671, -4.406], [-0.0, 2.671, -4.406], [-5.037, 2.67, -4.406], [-3.777, -1.781, -4.407], [-5.036, -0.89, -4.406], [-3.777, 1.78, -4.406], [-0.002, 6.231, -4.406], [-1.261, 5.34, -4.407], [-2.519, -0.889, -4.407], [-6.296, 1.78, -4.406], [0.0, 0.0, -3.147], [-1.259, 4.451, -3.147], [0.0, 3.561, -3.147], [-1.259, 0.89, -3.147], [-5.036, 3.561, -3.147], [-6.294, 0.89, -3.147], [-5.036, 0.0, -3.147], [-6.294, -2.67, -3.147], [-2.518, 3.561, -3.147], [-3.777, 0.89, -3.147], [-2.518, 0.0, -3.147], [-3.777, 4.451, -3.147], [-6.294, -1.78, -1.888], [0.0, 6.231, -1.888], [-6.294, 1.78, -1.888], [0.0, 2.67, -1.888], [-3.777, -1.78, -1.888], [-5.036, 2.67, -1.888], [-3.777, 1.78, -1.888], [-5.036, -0.89, -1.888], [-1.259, 5.341, -1.888], [-2.518, 2.67, -1.888], [-1.259, 1.78, -1.888], [-2.518, -0.89, -1.888], [-5.036, 0.0, -0.629], [-6.294, -2.67, -0.629], [-5.036, 3.561, -0.629], [-6.294, 0.89, -0.629], [-2.518, 0.0, -0.629], [-3.777, 4.451, -0.629], [-2.518, 3.561, -0.629], [-3.777, 0.89, -0.629], [0.0, 0.0, -0.629], [-1.259, 4.451, -0.629], [0.0, 3.561, -0.629], [-1.259, 0.89, -0.629], [-3.777, 1.78, 0.629], [-5.036, -0.89, 0.629], [-3.777, -1.78, 0.629], [-5.036, 2.67, 0.629], [-1.259, 1.78, 0.629], [-2.518, -0.89, 0.629], [-1.259, 5.341, 0.629], [-2.518, 2.67, 0.629], [-6.294, -1.78, 0.629], [-7.553, 2.67, 0.629], [-6.294, 1.78, 0.629], [-7.553, -0.89, 0.629], [-2.518, 3.561, 1.888], [-3.777, 0.89, 1.888], [-2.518, 0.0, 1.888], [-3.777, 4.451, 1.888], [0.0, 3.561, 1.888], [-1.259, 0.89, 1.888], [0.0, 0.0, 1.888], [-1.259, 4.451, 1.888], [-5.036, 0.0, 1.888], [-6.294, -2.67, 1.888], [-5.036, 3.561, 1.888], [-6.294, 0.89, 1.888], [-1.259, 5.341, 3.147], [-2.518, 2.67, 3.147], [-1.259, 1.78, 3.147], [-2.518, -0.89, 3.147], [-6.294, 1.78, 3.147], [-7.553, -0.89, 3.147], [-6.294, -1.78, 3.147], [-7.553, 2.67, 3.147], [-3.777, 1.78, 3.147], [-5.036, -0.89, 3.147], [-3.777, -1.78, 3.147], [-5.036, 2.67, 3.147], [-2.518, 3.561, 4.407], [-3.776, 0.89, 4.407], [-5.036, 3.561, 4.407], [-6.294, 0.89, 4.407], [-6.295, -2.67, 4.407], [-7.553, 0.001, 4.406], [-3.778, 4.451, 4.407], [-2.518, -0.0, 4.407], [-5.035, 0.001, 4.406], [-7.553, -3.56, 4.407], [-1.26, 4.451, 4.407], [-1.259, 0.89, 4.407], [-5.035, 2.672, 5.666], [-6.295, -1.78, 5.666], [-6.293, 1.78, 5.666], [-3.776, 1.78, 5.666], [-5.036, -0.888, 5.666], [-3.778, 5.341, 5.666], [-2.518, 2.671, 5.666], [-7.553, 2.67, 5.665], [-7.553, -0.888, 5.666], [-1.259, 5.341, 5.665], [-1.258, 1.781, 5.665], [-2.519, -0.89, 5.666], [-5.036, 3.565, 6.928], [-6.295, -2.673, 6.928], [-5.034, 0.004, 6.928], [-3.777, 4.448, 6.928], [-3.776, 0.888, 6.928], [-7.553, -3.557, 6.926], [-2.517, 0.004, 6.928], [-6.293, 0.887, 6.928], [-1.258, 0.888, 6.927], [-1.26, 4.449, 6.928], [-7.554, 0.005, 6.927], [-2.518, 3.565, 6.927], [-5.036, -0.907, 8.159], [-6.295, -1.759, 8.157], [-5.034, 2.654, 8.159], [-6.294, 1.802, 8.156], [-3.778, -1.761, 8.158], [-1.258, 5.361, 8.159], [-2.518, -0.909, 8.158], [-7.553, 2.653, 8.157], [-7.555, -0.908, 8.156], [-2.518, 2.651, 8.156], [-3.777, 1.798, 8.16], [-1.259, 1.799, 8.157], [-6.296, -2.354, 9.077], [-3.776, 1.204, 9.078], [-7.552, 3.244, 9.078], [-2.52, 3.245, 9.077], [-5.035, -0.314, 9.078], [-2.517, -0.315, 9.078], [-1.261, 1.207, 9.077], [-5.035, 3.248, 9.078], [-6.292, 1.208, 9.075], [-3.778, 4.767, 9.077], [-7.555, -0.317, 9.076], [-1.258, 4.77, 9.079], [-1.9, 3.42, 11.892], [-6.936, 1.045, 11.89], [-5.678, -1.922, 11.887], [-3.158, -0.735, 11.886], [-0.642, 0.452, 11.888], [-4.418, 2.233, 11.893], [-3.789, 4.311, 13.135], [-5.047, 0.154, 13.134], [-1.271, 5.497, 13.136], [-7.565, -1.032, 13.136], [-6.307, 3.123, 13.136], [-2.529, 1.341, 13.136], [-1.9, 3.419, 14.498], [-6.935, 1.045, 14.497], [-5.677, -1.922, 14.498], [-3.159, -0.735, 14.497], [-0.641, 0.452, 14.498], [-4.418, 2.232, 14.498], [-1.271, 5.496, 15.811], [-7.565, -1.032, 15.811], [-3.788, 4.309, 15.811], [-2.53, 1.342, 15.811], [-6.306, 3.122, 15.811], [-5.047, 0.155, 15.811], [-0.641, 0.451, 17.144], [-6.936, 1.045, 17.144], [-3.159, -0.736, 17.144], [-1.9, 3.418, 17.144], [-5.677, -1.922, 17.144], [-4.418, 2.232, 17.144], [-1.271, 5.495, 18.459], [-7.565, -1.032, 18.459], [-3.788, 4.308, 18.459], [-2.53, 1.341, 18.459], [-6.306, 3.121, 18.459], [-5.047, 0.154, 18.459], [-0.641, 0.451, 19.774], [-6.936, 1.044, 19.774], [-3.159, -0.736, 19.774], [-1.9, 3.418, 19.774], [-5.677, -1.923, 19.774], [-4.418, 2.231, 19.774], [-1.27, 5.495, 21.106], [-7.566, -1.033, 21.106], [-3.788, 4.308, 21.106], [-2.529, 1.341, 21.106], [-6.306, 3.121, 21.106], [-5.048, 0.154, 21.106]]}}, {"contact_face": "(001)", "contact_strains_percent": [-0.7, -6.4], "area_angstrom2": 53.8, "formula": "C168H24Ni32Zn40", "electron_barrier_eV": 4.86, "hole_barrier_eV": 0.43, "interface_energy_J_per_m2": 0.3, "k_mesh": [4, 4, 1], "largest_force_eV_per_angstrom": 0.178, "relaxation_settled": true, "thickest_mixed_layer_angstrom": 0.0, "contact_atoms": 72, "contact_atoms_over_3.6_angstrom_from_the_semiconductors": 72, "structure_from_the_learned_potential": {"lattice_angstrom": [[0.0, 7.121, 0.0], [-7.553, 0.0, 0.0], [-0.159, 1.676, 37.524]], "species": ["Ni", "Ni", "Ni", "Ni", "Ni", "Ni", "Ni", "Ni", "Zn", "Zn", "Zn", "Zn", "Zn", "Zn", "Zn", "Zn", "H", "H", "H", "H", "H", "H", "H", "H", "H", "H", "H", "H", "C", "C", "C", "C", "C", "C", "C", "C", "C", "C", "C", "C", "C", "C", "C", "C", "C", "C", "C", "C", "C", "C", "C", "C", "C", "C", "C", "C", "C", "C", "C", "C", "C", "C", "C", "C", "C", "C", "C", "C", "C", "C", "C", "C", "C", "C", "C", "C", "C", "C", "C", "C", "C", "C", "C", "C", "C", "C", "C", "C", "C", "C", "C", "C", "C", "C", "C", "C", "C", "C", "C", "C", "C", "C", "C", "C", "C", "C", "C", "C", "C", "C", "C", "C", "C", "C", "C", "C", "C", "C", "C", "C", "C", "C", "C", "C", "C", "C", "C", "C", "C", "C", "C", "C", "C", "C", "C", "C", "C", "C", "C", "C", "C", "C", "C", "C", "C", "C", "C", "C", "C", "C", "C", "C", "C", "C", "C", "C", "C", "C", "C", "C", "C", "C", "C", "C", "C", "C", "C", "C", "C", "C", "C", "C", "C", "C", "C", "C", "C", "C", "C", "C", "C", "C", "C", "C", "C", "C", "C", "C", "C", "C", "C", "C", "C", "C", "C", "C", "H", "H", "H", "H", "H", "H", "H", "H", "H", "H", "H", "H", "Zn", "Zn", "Zn", "Zn", "Zn", "Zn", "Zn", "Zn", "Ni", "Ni", "Ni", "Ni", "Ni", "Ni", "Ni", "Ni", "Zn", "Zn", "Zn", "Zn", "Zn", "Zn", "Zn", "Zn", "Ni", "Ni", "Ni", "Ni", "Ni", "Ni", "Ni", "Ni", "Zn", "Zn", "Zn", "Zn", "Zn", "Zn", "Zn", "Zn", "Ni", "Ni", "Ni", "Ni", "Ni", "Ni", "Ni", "Ni", "Zn", "Zn", "Zn", "Zn", "Zn", "Zn", "Zn", "Zn"], "cartesian_positions_angstrom": [[-3.635, 5.038, -13.66], [-3.635, 1.478, -13.66], [-5.526, 3.258, -13.659], [-5.526, 6.819, -13.659], [-1.746, 3.258, -13.656], [-1.746, 6.819, -13.656], [-7.413, 1.478, -13.656], [-7.413, 5.038, -13.656], [-3.637, 3.259, -12.031], [-3.637, 6.819, -12.031], [-5.522, 5.04, -12.028], [-5.522, 1.479, -12.028], [-7.411, 6.819, -12.023], [-7.411, 3.258, -12.023], [-1.75, 5.04, -12.023], [-1.75, 1.48, -12.023], [-2.508, 6.551, -9.073], [-5.043, 2.993, -9.073], [-5.046, 6.551, -9.074], [-3.768, 1.462, -9.078], [-2.514, 2.989, -9.067], [-6.294, 1.471, -9.068], [-3.775, 5.02, -9.077], [-1.261, 5.023, -9.069], [-0.005, 2.98, -9.068], [-6.289, 5.029, -9.068], [-7.558, 6.549, -9.071], [-1.256, 1.472, -9.066], [-5.036, 3.585, -8.153], [-2.518, 0.024, -8.155], [-3.777, 0.874, -8.155], [-1.26, 4.43, -8.15], [-7.554, 3.581, -8.153], [-6.297, 0.874, -8.151], [-5.037, 0.023, -8.154], [-2.517, 3.583, -8.148], [-7.556, 0.024, -8.152], [-6.295, 4.434, -8.15], [-3.775, 4.432, -8.153], [-1.261, 0.874, -8.149], [-6.297, 1.786, -6.923], [-3.779, 1.784, -6.926], [-2.52, 6.231, -6.926], [-7.554, 2.671, -6.924], [-3.78, 5.345, -6.924], [-1.261, 5.345, -6.925], [-5.038, 2.67, -6.925], [-2.521, 2.668, -6.921], [-0.002, 6.23, -6.925], [-5.037, 6.232, -6.926], [-1.26, 1.787, -6.921], [-6.295, 5.348, -6.925], [-2.519, 0.002, -5.663], [-3.775, 4.452, -5.664], [-0.001, 0.001, -5.663], [-3.78, 0.891, -5.664], [-1.259, 4.454, -5.664], [-1.26, 0.894, -5.659], [-5.037, 3.564, -5.665], [-6.294, 4.457, -5.666], [-6.293, 0.89, -5.666], [-2.516, 3.561, -5.66], [-5.037, -0.001, -5.665], [0.002, 3.564, -5.663], [-7.552, 6.229, -4.403], [-2.516, 6.229, -4.406], [-1.258, 5.337, -4.402], [-5.036, 6.234, -4.406], [-3.777, 1.782, -4.404], [-5.038, 2.674, -4.405], [-2.517, 2.673, -4.4], [-6.292, 5.34, -4.402], [-6.297, 1.781, -4.406], [-3.779, 5.342, -4.404], [-0.004, 2.673, -4.404], [-1.262, 1.782, -4.401], [0.0, 0.0, -3.147], [-1.259, 4.451, -3.147], [0.0, 3.561, -3.147], [-1.259, 0.89, -3.147], [-5.036, 0.0, -3.147], [-6.294, 4.451, -3.147], [-5.036, 3.561, -3.147], [-6.294, 0.89, -3.147], [-2.518, 0.0, -3.147], [-3.777, 4.451, -3.147], [-2.518, 3.561, -3.147], [-3.777, 0.89, -3.147], [-6.294, 1.78, -1.888], [0.0, 6.231, -1.888], [-6.294, 5.341, -1.888], [0.0, 2.67, -1.888], [-3.777, 1.78, -1.888], [-5.036, 6.231, -1.888], [-3.777, 5.341, -1.888], [-5.036, 2.67, -1.888], [-1.259, 1.78, -1.888], [-2.518, 6.231, -1.888], [-1.259, 5.341, -1.888], [-2.518, 2.67, -1.888], [-5.036, 3.561, -0.629], [-6.294, 0.89, -0.629], [-5.036, 0.0, -0.629], [-6.294, 4.451, -0.629], [-2.518, 3.561, -0.629], [-3.777, 0.89, -0.629], [-2.518, 0.0, -0.629], [-3.777, 4.451, -0.629], [0.0, 3.561, -0.629], [-1.259, 0.89, -0.629], [0.0, 0.0, -0.629], [-1.259, 4.451, -0.629], [-3.777, 5.341, 0.629], [-5.036, 2.67, 0.629], [-3.777, 1.78, 0.629], [-5.036, 6.231, 0.629], [-1.259, 5.341, 0.629], [-2.518, 2.67, 0.629], [-1.259, 1.78, 0.629], [-2.518, 6.231, 0.629], [-6.294, 5.341, 0.629], [-7.553, 2.67, 0.629], [-6.294, 1.78, 0.629], [-7.553, 6.231, 0.629], [-2.518, 0.0, 1.888], [-3.777, 4.451, 1.888], [-2.518, 3.561, 1.888], [-3.777, 0.89, 1.888], [0.0, 0.0, 1.888], [-1.259, 4.451, 1.888], [0.0, 3.561, 1.888], [-1.259, 0.89, 1.888], [-5.036, 0.0, 1.888], [-6.294, 4.451, 1.888], [-5.036, 3.561, 1.888], [-6.294, 0.89, 1.888], [-1.259, 1.78, 3.147], [-2.518, 6.231, 3.147], [-1.259, 5.341, 3.147], [-2.518, 2.67, 3.147], [-6.294, 1.78, 3.147], [-7.553, 6.231, 3.147], [-6.294, 5.341, 3.147], [-7.553, 2.67, 3.147], [-3.777, 1.78, 3.147], [-5.036, 6.231, 3.147], [-3.777, 5.341, 3.147], [-5.036, 2.67, 3.147], [-6.292, 4.451, 4.403], [-5.033, 3.562, 4.402], [0.003, 3.562, 4.403], [-5.036, 0.002, 4.404], [-1.258, 0.891, 4.401], [-1.255, 4.451, 4.403], [-0.002, -0.001, 4.403], [-6.297, 0.891, 4.405], [-2.516, 0.001, 4.403], [-2.516, 3.563, 4.403], [-3.776, 4.452, 4.404], [-3.776, 0.891, 4.403], [-6.294, 5.34, 5.662], [0.001, 6.23, 5.662], [0.004, 2.671, 5.661], [-1.259, 5.342, 5.661], [-2.518, 6.232, 5.661], [-3.773, 1.781, 5.662], [-5.036, 6.231, 5.662], [-1.254, 1.781, 5.658], [-5.032, 2.671, 5.66], [-3.776, 5.342, 5.663], [-6.291, 1.781, 5.664], [-2.514, 2.671, 5.662], [-6.295, 4.446, 6.922], [0.001, 3.563, 6.923], [-5.03, 0.005, 6.922], [-3.773, 0.892, 6.923], [-3.775, 4.448, 6.921], [-2.514, 0.008, 6.918], [-1.256, 4.449, 6.921], [-1.251, 0.887, 6.918], [0.006, 0.001, 6.924], [-2.515, 3.567, 6.92], [-5.035, 3.566, 6.92], [-6.29, 0.887, 6.921], [-2.513, 6.214, 8.146], [-3.769, 5.361, 8.151], [-5.032, 2.653, 8.148], [-6.286, 5.361, 8.148], [0.002, 2.65, 8.151], [-1.259, 1.803, 8.145], [-2.516, 2.653, 8.147], [-5.028, 6.21, 8.148], [-3.774, 1.803, 8.152], [-6.29, 1.804, 8.148], [-1.256, 5.361, 8.149], [0.006, 6.205, 8.148], [-2.511, 6.812, 9.061], [-5.032, 3.253, 9.062], [-2.516, 3.252, 9.062], [-5.019, 6.807, 9.064], [-6.281, 4.767, 9.067], [-3.772, 4.77, 9.072], [-1.256, 1.208, 9.063], [-1.263, 4.765, 9.066], [-6.286, 1.214, 9.068], [0.006, 3.238, 9.074], [-3.767, 1.211, 9.072], [0.007, 6.796, 9.069], [-1.905, 3.159, 12.042], [-1.905, 6.72, 12.041], [-5.689, 6.719, 12.042], [-5.689, 3.159, 12.042], [-3.797, 4.938, 12.037], [-3.797, 1.377, 12.036], [-0.02, 4.938, 12.052], [-0.02, 1.378, 12.052], [-3.798, 6.718, 13.673], [-3.798, 3.157, 13.673], [-1.912, 4.938, 13.676], [-1.912, 1.377, 13.676], [-5.684, 1.377, 13.676], [-5.684, 4.938, 13.676], [-0.021, 3.157, 13.68], [-0.021, 6.718, 13.68], [-1.91, 6.718, 15.388], [-0.021, 4.937, 15.389], [-5.685, 6.718, 15.388], [-3.797, 4.937, 15.388], [-1.91, 3.157, 15.388], [-0.021, 1.377, 15.389], [-5.685, 3.157, 15.388], [-3.797, 1.377, 15.388], [-1.908, 4.936, 17.076], [-0.02, 3.156, 17.075], [-5.684, 4.936, 17.076], [-3.796, 3.156, 17.076], [-1.908, 1.376, 17.076], [-0.02, 6.716, 17.076], [-5.684, 1.376, 17.076], [-3.796, 6.716, 17.076], [-1.908, 6.717, 18.772], [-0.02, 4.937, 18.772], [-5.685, 6.717, 18.772], [-3.796, 4.937, 18.772], [-1.908, 3.156, 18.772], [-0.02, 1.376, 18.772], [-5.685, 3.156, 18.772], [-3.796, 1.376, 18.772], [-1.907, 4.935, 20.467], [-0.019, 3.155, 20.467], [-5.684, 4.935, 20.467], [-3.795, 3.155, 20.468], [-1.907, 1.375, 20.467], [-0.019, 6.715, 20.467], [-5.684, 1.375, 20.467], [-3.795, 6.716, 20.468], [-1.907, 6.716, 22.156], [-0.02, 4.936, 22.155], [-5.685, 6.716, 22.155], [-3.796, 4.936, 22.155], [-1.907, 3.155, 22.156], [-0.02, 1.375, 22.155], [-5.685, 3.155, 22.155], [-3.796, 1.375, 22.155]]}, "structure_relaxed_in_r2scan": {"lattice_angstrom": [[0.0, 7.121, 0.0], [-7.553, 0.0, 0.0], [-0.16, 1.679, 37.491]], "species": ["Ni", "Ni", "Ni", "Ni", "Ni", "Ni", "Ni", "Ni", "Zn", "Zn", "Zn", "Zn", "Zn", "Zn", "Zn", "Zn", "H", "H", "H", "H", "H", "H", "H", "H", "H", "H", "H", "H", "C", "C", "C", "C", "C", "C", "C", "C", "C", "C", "C", "C", "C", "C", "C", "C", "C", "C", "C", "C", "C", "C", "C", "C", "C", "C", "C", "C", "C", "C", "C", "C", "C", "C", "C", "C", "C", "C", "C", "C", "C", "C", "C", "C", "C", "C", "C", "C", "C", "C", "C", "C", "C", "C", "C", "C", "C", "C", "C", "C", "C", "C", "C", "C", "C", "C", "C", "C", "C", "C", "C", "C", "C", "C", "C", "C", "C", "C", "C", "C", "C", "C", "C", "C", "C", "C", "C", "C", "C", "C", "C", "C", "C", "C", "C", "C", "C", "C", "C", "C", "C", "C", "C", "C", "C", "C", "C", "C", "C", "C", "C", "C", "C", "C", "C", "C", "C", "C", "C", "C", "C", "C", "C", "C", "C", "C", "C", "C", "C", "C", "C", "C", "C", "C", "C", "C", "C", "C", "C", "C", "C", "C", "C", "C", "C", "C", "C", "C", "C", "C", "C", "C", "C", "C", "C", "C", "C", "C", "C", "C", "C", "C", "C", "C", "C", "C", "C", "C", "H", "H", "H", "H", "H", "H", "H", "H", "H", "H", "H", "H", "Zn", "Zn", "Zn", "Zn", "Zn", "Zn", "Zn", "Zn", "Ni", "Ni", "Ni", "Ni", "Ni", "Ni", "Ni", "Ni", "Zn", "Zn", "Zn", "Zn", "Zn", "Zn", "Zn", "Zn", "Ni", "Ni", "Ni", "Ni", "Ni", "Ni", "Ni", "Ni", "Zn", "Zn", "Zn", "Zn", "Zn", "Zn", "Zn", "Zn", "Ni", "Ni", "Ni", "Ni", "Ni", "Ni", "Ni", "Ni", "Zn", "Zn", "Zn", "Zn", "Zn", "Zn", "Zn", "Zn"], "cartesian_positions_angstrom": [[-3.636, 5.036, -13.641], [-3.636, 1.476, -13.641], [-5.525, 3.256, -13.64], [-5.525, 6.817, -13.64], [-1.747, 3.256, -13.639], [-1.747, 6.817, -13.639], [-7.413, 1.476, -13.639], [-7.413, 5.036, -13.639], [-3.636, 3.256, -12.006], [-3.636, 6.817, -12.006], [-5.524, 5.037, -12.004], [-5.524, 1.476, -12.005], [-7.412, 6.816, -12.003], [-7.412, 3.256, -12.003], [-1.748, 5.037, -12.002], [-1.748, 1.476, -12.002], [-2.518, 6.55, -9.077], [-5.035, 2.985, -9.076], [-5.033, 6.543, -9.077], [-3.781, 1.463, -9.076], [-2.514, 2.988, -9.076], [-6.297, 1.464, -9.078], [-3.772, 5.028, -9.076], [-1.256, 5.019, -9.077], [0.004, 2.994, -9.085], [-6.305, 5.025, -9.079], [-7.554, 6.552, -9.078], [-1.262, 1.461, -9.076], [-5.037, 3.578, -8.157], [-2.516, 0.019, -8.156], [-3.777, 0.87, -8.156], [-1.259, 4.43, -8.155], [-7.553, 3.579, -8.158], [-6.294, 0.872, -8.157], [-5.036, 0.016, -8.158], [-2.517, 3.58, -8.156], [-7.553, 0.02, -8.155], [-6.295, 4.434, -8.157], [-3.776, 4.433, -8.158], [-1.259, 0.87, -8.155], [-6.294, 1.783, -6.927], [-3.776, 1.784, -6.927], [-2.518, 6.229, -6.926], [-7.554, 2.666, -6.926], [-3.777, 5.343, -6.926], [-1.26, 5.343, -6.926], [-5.037, 2.669, -6.926], [-2.517, 2.668, -6.926], [0.0, 6.227, -6.926], [-5.036, 6.228, -6.927], [-1.26, 1.782, -6.926], [-6.293, 5.345, -6.927], [-2.517, 0.0, -5.664], [-3.777, 4.451, -5.664], [-0.0, 0.0, -5.665], [-3.777, 0.891, -5.664], [-1.259, 4.45, -5.665], [-1.259, 0.89, -5.665], [-5.036, 3.56, -5.663], [-6.295, 4.452, -5.666], [-6.294, 0.891, -5.665], [-2.518, 3.56, -5.664], [-5.036, -0.002, -5.666], [0.0, 3.559, -5.665], [-7.552, 6.233, -4.404], [-2.519, 6.232, -4.405], [-1.258, 5.341, -4.405], [-5.034, 6.233, -4.406], [-3.776, 1.778, -4.402], [-5.035, 2.671, -4.404], [-2.517, 2.671, -4.404], [-6.294, 5.34, -4.405], [-6.295, 1.778, -4.404], [-3.776, 5.34, -4.406], [-0.0, 2.672, -4.405], [-1.258, 1.779, -4.406], [0.0, 0.0, -3.147], [-1.259, 4.451, -3.147], [0.0, 3.561, -3.147], [-1.259, 0.89, -3.147], [-5.036, 0.0, -3.147], [-6.294, 4.451, -3.147], [-5.036, 3.561, -3.147], [-6.294, 0.89, -3.147], [-2.518, 0.0, -3.147], [-3.777, 4.451, -3.147], [-2.518, 3.561, -3.147], [-3.777, 0.89, -3.147], [-6.294, 1.78, -1.888], [0.0, 6.231, -1.888], [-6.294, 5.341, -1.888], [0.0, 2.67, -1.888], [-3.777, 1.78, -1.888], [-5.036, 6.231, -1.888], [-3.777, 5.341, -1.888], [-5.036, 2.67, -1.888], [-1.259, 1.78, -1.888], [-2.518, 6.231, -1.888], [-1.259, 5.341, -1.888], [-2.518, 2.67, -1.888], [-5.036, 3.561, -0.629], [-6.294, 0.89, -0.629], [-5.036, 0.0, -0.629], [-6.294, 4.451, -0.629], [-2.518, 3.561, -0.629], [-3.777, 0.89, -0.629], [-2.518, 0.0, -0.629], [-3.777, 4.451, -0.629], [0.0, 3.561, -0.629], [-1.259, 0.89, -0.629], [0.0, 0.0, -0.629], [-1.259, 4.451, -0.629], [-3.777, 5.341, 0.629], [-5.036, 2.67, 0.629], [-3.777, 1.78, 0.629], [-5.036, 6.231, 0.629], [-1.259, 5.341, 0.629], [-2.518, 2.67, 0.629], [-1.259, 1.78, 0.629], [-2.518, 6.231, 0.629], [-6.294, 5.341, 0.629], [-7.553, 2.67, 0.629], [-6.294, 1.78, 0.629], [-7.553, 6.231, 0.629], [-2.518, 0.0, 1.888], [-3.777, 4.451, 1.888], [-2.518, 3.561, 1.888], [-3.777, 0.89, 1.888], [0.0, 0.0, 1.888], [-1.259, 4.451, 1.888], [0.0, 3.561, 1.888], [-1.259, 0.89, 1.888], [-5.036, 0.0, 1.888], [-6.294, 4.451, 1.888], [-5.036, 3.561, 1.888], [-6.294, 0.89, 1.888], [-1.259, 1.78, 3.147], [-2.518, 6.231, 3.147], [-1.259, 5.341, 3.147], [-2.518, 2.67, 3.147], [-6.294, 1.78, 3.147], [-7.553, 6.231, 3.147], [-6.294, 5.341, 3.147], [-7.553, 2.67, 3.147], [-3.777, 1.78, 3.147], [-5.036, 6.231, 3.147], [-3.777, 5.341, 3.147], [-5.036, 2.67, 3.147], [-6.295, 4.452, 4.405], [-5.036, 3.558, 4.407], [-0.0, 3.56, 4.406], [-5.036, -0.001, 4.406], [-1.26, 0.892, 4.406], [-1.26, 4.451, 4.406], [-0.001, -0.001, 4.405], [-6.295, 0.891, 4.406], [-2.519, -0.002, 4.406], [-2.519, 3.559, 4.405], [-3.778, 4.451, 4.406], [-3.778, 0.891, 4.405], [-6.294, 5.34, 5.666], [-0.001, 6.229, 5.665], [-0.002, 2.669, 5.664], [-1.261, 5.34, 5.666], [-2.519, 6.232, 5.668], [-3.779, 1.779, 5.667], [-5.036, 6.232, 5.666], [-1.263, 1.78, 5.668], [-5.036, 2.672, 5.668], [-3.778, 5.339, 5.668], [-6.295, 1.78, 5.666], [-2.521, 2.673, 5.667], [-6.298, 4.448, 6.929], [-0.002, 3.56, 6.929], [-5.038, 0.001, 6.93], [-3.779, 0.886, 6.932], [-3.779, 4.446, 6.931], [-2.518, 0.001, 6.931], [-1.26, 4.448, 6.928], [-1.26, 0.888, 6.929], [-0.002, 0.002, 6.926], [-2.518, 3.563, 6.93], [-5.039, 3.562, 6.931], [-6.296, 0.888, 6.929], [-2.522, 6.212, 8.162], [-3.78, 5.357, 8.165], [-5.036, 2.653, 8.164], [-6.295, 5.358, 8.161], [-0.002, 2.65, 8.16], [-1.263, 1.8, 8.159], [-2.522, 2.653, 8.162], [-5.037, 6.212, 8.162], [-3.778, 1.798, 8.165], [-6.294, 1.799, 8.16], [-1.264, 5.358, 8.161], [-0.003, 6.208, 8.155], [-2.522, 6.801, 9.084], [-5.034, 3.241, 9.087], [-2.526, 3.242, 9.084], [-5.038, 6.803, 9.083], [-6.297, 4.767, 9.082], [-3.78, 4.763, 9.085], [-1.268, 1.209, 9.08], [-1.261, 4.768, 9.082], [-6.294, 1.206, 9.079], [-0.005, 3.242, 9.08], [-3.778, 1.207, 9.087], [-0.004, 6.797, 9.076], [-1.908, 3.157, 12.03], [-1.908, 6.717, 12.03], [-5.686, 6.717, 12.031], [-5.686, 3.157, 12.03], [-3.797, 4.936, 12.028], [-3.797, 1.376, 12.029], [-0.02, 4.936, 12.034], [-0.02, 1.376, 12.034], [-3.797, 6.716, 13.667], [-3.797, 3.156, 13.667], [-1.91, 4.937, 13.668], [-1.91, 1.376, 13.668], [-5.684, 1.376, 13.668], [-5.684, 4.937, 13.668], [-0.021, 3.156, 13.669], [-0.021, 6.716, 13.669], [-1.909, 6.717, 15.389], [-0.02, 4.936, 15.389], [-5.685, 6.717, 15.389], [-3.797, 4.936, 15.389], [-1.909, 3.156, 15.388], [-0.02, 1.376, 15.389], [-5.685, 3.156, 15.389], [-3.797, 1.376, 15.389], [-1.908, 4.936, 17.068], [-0.02, 3.156, 17.068], [-5.685, 4.936, 17.068], [-3.796, 3.156, 17.068], [-1.908, 1.376, 17.068], [-0.02, 6.716, 17.068], [-5.685, 1.376, 17.068], [-3.796, 6.716, 17.068], [-1.908, 6.717, 18.76], [-0.02, 4.936, 18.76], [-5.685, 6.717, 18.761], [-3.796, 4.936, 18.761], [-1.908, 3.156, 18.761], [-0.02, 1.376, 18.76], [-5.685, 3.156, 18.76], [-3.796, 1.376, 18.761], [-1.908, 4.936, 20.453], [-0.02, 3.155, 20.453], [-5.684, 4.936, 20.453], [-3.796, 3.155, 20.453], [-1.908, 1.375, 20.453], [-0.02, 6.716, 20.453], [-5.684, 1.375, 20.453], [-3.796, 6.716, 20.453], [-1.908, 6.716, 22.132], [-0.02, 4.936, 22.132], [-5.685, 6.716, 22.132], [-3.796, 4.936, 22.132], [-1.908, 3.156, 22.132], [-0.02, 1.375, 22.132], [-5.685, 3.156, 22.132], [-3.796, 1.375, 22.132]]}}], "notes_on_the_results": {"notes": ["at hole barriers under 0.59 eV the Fermi level is inside r²SCAN's own valence band, whose holes may hold the barrier up", "the search could add or remove atoms at the chemical potentials given, as if from a reservoir, and the interface energy includes what that gained; had the two crystals been their only source, with pure elements left over, the same cells would give 0.55 J/m², or less if those elements reacted in turn"]}, "run_times": ["structure search with the learned potential PET-MAD, 6 runs (172 to 276 atoms): 930 to 2,674 s each on 16 vCPUs (AMD EPYC, Intel Xeon).", "r²SCAN relaxation in our DFT code, 4 runs (172 to 264 atoms): 235 to 415 s each on 16 vCPUs (AMD EPYC, Intel Xeon).", "r²SCAN single point in our DFT code, 4 runs (172 to 264 atoms): 474 to 1,330 s each on 16 vCPUs (AMD EPYC)."]}